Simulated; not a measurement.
{"formula": "SrMoO3", "space_group": "C2/m", "property": "surface energy and band edges", "of": {"face": "(1 1 0)", "terminations": ["half a plane of O, with Mo at 0.90 Å beneath it as cut", "half a plane of O, with Sr at 0.27 Å beneath it as cut"]}, "method": {"name": "r²SCAN+U (U = 2.7 eV on Mo) on a slab", "program": "dft"}, "notes": ["Those differ slightly, which adds to the error of any difference between the runs, and can by itself fail a check.", "The cut leaves half of one plane on each side, and a face that ends in a whole plane can have very different values.", "The cut breaks 23.5 Sr–O (2.52 to 3.04 Å) and 10.9 Mo–O (1.98 to 2.05 Å) bonds per nm², for the two new faces together.", "The slab's two sides differ, so its energy and stress are their means, and any pair of numbers is in the order of the terminations.", "In the slab, the orbitals that have a U started from the crystal's own filling. The free atoms were slightly shaken. The outer ions' other fillings weren't searched, and one may lie lower.", "The slab is bare and stoichiometric. A learned potential (PET-OMat) chose its cut and starting positions, from which r²SCAN+U relaxed it, with its middle held.", "The remaining notes are on the crystal's structure and ground state.", "The gap in r²SCAN+U may be too narrow, but a U on Mo or W can also open a gap in a crystal that is really a metal.", "r²SCAN+U can choose the wrong magnetic order, or give one to a crystal that really has none.", "With a U, an order of the d orbitals can distort a crystal far more than it really does."], "caution": "Some of these results are doubtful; see the notes after them.", "structure": {"cell": {"a": 7.874, "b": 8.086, "c": 5.596, "beta": 133.94}, "sites": [["Sr", "4i", 0.2489, 0, 0.4986], ["Mo", "4e", 0.25, 0.25, 0], ["O", "4g", 0, 0.2223, 0], ["O", "4h", 0, 0.2142, 0.5], ["O", "4i", 0.3062, 0, 0.0582]], "relaxed_in": "r²SCAN+U (U = 2.7 eV on Mo)", "starting_structure": "a calculated one from the Materials Project", "slab": {"atoms": 60, "thickness_A": 13.9, "surface_cell": {"a": 5.71, "b": 9.68, "gamma": 90.6}}}, "values": {"mean_surface_energy_J_per_m2": null, "ionisation_energy_eV": null, "electron_affinity_eV": null}, "ground_state": {"method": "r²SCAN+U", "program": "dft", "energy_above_hull_meV_per_atom": 9, "magnetic_order": "antiferromagnetic"}, "notes_on_the_results": {"notes": ["The slab, or the cell that it's set against, may not have kept the crystal's state of spins and orbitals. So its figures are unreliable, and none is given as a value.", "The remaining notes are on the crystal's structure and ground state.", "The crystal's relaxation began in space group Imma with 10 atoms in the primitive cell, and didn't keep that symmetry.", "The crystal lies 9 meV per atom above another structure of this formula, one from the Materials Project in space group P-1.", "Against the structure on which the magnetic orders were first compared, the lowest one's relaxation strains the crystal by up to 1.3% and shifts atoms by up to 0.09 Å."], "on_the_method": {"known_error": "None applies, since it gives no value."}}, "run_times": {"this_property": ["The learned potential PET-OMat, first guess at the structure, which DFT may not use (20 atoms): 10 s on 4 vCPUs (AMD EPYC).", "The learned potential PET-OMat, screening and relaxations of candidate slabs, 5 runs: from 58 s (at most 96 atoms, 1 face) to 7.2 min (at most 200 atoms, 3 faces) on 16 vCPUs (AMD EPYC), summing to 16 min.", "r²SCAN+U single point, 15 runs (spin-polarised): from 14 s (20 atoms, 120 k-points) to 12 min (100 atoms, 15 k-points, cell with vacuum) on 16 vCPUs (AMD EPYC), summing to 55 min.", "r²SCAN+U relaxation in a fixed cell, 11 runs (spin-polarised): from 1.8 min (20 atoms, 120 k-points, 6 steps) to 16 min (100 atoms, 12 k-points, cell with vacuum, 10 steps) on 16 vCPUs, summing to 76 min.", "r²SCAN+U single point with band energies, 3 runs (spin-polarised): from 8 s (20 atoms, 75 k-points, bands at 1 k-point) to 8.7 min (100 atoms, 15 k-points, bands at 22 k-points, cell with vacuum) on 16 vCPUs (AMD EPYC), summing to 17 min.", "r²SCAN+U single point with band energies (20 atoms, 30 k-points, bands at 1 k-point, spin-polarised): 12 s on 4 vCPUs (AMD EPYC).", "HSE06 single point with band energies (20 atoms, 30 k-points, bands at 5 k-points, spin-polarised): 64 s on 16 vCPUs (AMD EPYC).", "PBEsol+U single point, 2 runs (20 atoms, 16 k-points, spin-polarised): 10 to 11 s each on 4 vCPUs (AMD EPYC).", "PBEsol+U search for the lowest filling of the orbitals (20 atoms, 16 k-points, spin-polarised, light settings): 2.4 min on 4 vCPUs (AMD EPYC).", "HSE06 single point with band energies (20 atoms, 30 k-points, bands at 5 k-points, spin-polarised): 7.6 min on 16 vCPUs (AMD EPYC).", "Together these used 46 vCPU-hours.", "These runs were for 6 cuts of its faces together."]}}